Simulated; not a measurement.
{"series": "The Ir vacancy on IrSi (MnP type)", "what_changes": "the face", "about": "These values are gathered from the members' own records, and the series may have further members that aren't given here. A pair of members is compared in the methods that have both. The methods disagree on it if two put it in opposite orders, each by more than any stated margin, and it's otherwise too close to tell if one is within that margin. Signs are counted likewise. A percentage is null where the mean size is within the margin. Agreement between methods doesn't show that they're right.", "quantities": [{"quantity": "its migration barrier in the easiest direction, in eV", "methods_and_checks": ["Plane-wave DFT, on the structures of each member's meta-GGA, which began from a learned potential's search. PBEsol and RPBE are single points. A migration barrier is the highest saddle of the lowest route found on which the defect advances without end, over the lowest form that has the same atoms, which needn't lie on that route. The faces are bare and relaxed, and are ideal cuts unless a note says otherwise. A plane's energy here is the mean of an ideal cut's two sides, so a single face of another plane can be lower. This method missed its lab check. The main method differed from 11 measured barriers of a metal's own adatom, on faces of Al, Cu, Ir, Rh and W, by 22% on average (9 too high), and gave no value for 1 more. Our limit for passing is 20%. Vacancies, formation energies and compounds' faces are unchecked."], "members": [{"member": "(010)", "note": "Its cell has 96 sites. The potential's search left paths untried or unsettled that might be lower. In r²SCAN the Ir adatom on (010) forms for under 0.15 eV, so in equilibrium this face wouldn't stay as it was cut.", "r²SCAN": 0.84, "PBEsol": 0.81, "RPBE": 0.71}, {"member": "(011)", "note": "Its cell has 104 sites. The potential's search left paths untried or unsettled that might be lower.", "r²SCAN": 2.1, "PBEsol": 2.05, "RPBE": 1.82}], "agreement": {"margin": 0.05, "all methods": {"on_each_member's_sign": {"agree": 2, "disagree": 0}, "on_each_pair's_order": {"agree": 1, "disagree": 0}}, "PBEsol against r²SCAN": {"on_each_member's_sign": {"agree": 2, "disagree": 0}, "on_each_pair's_order": {"agree": 1, "disagree": 0}, "mean_difference": -0.04, "mean_absolute_difference_as_percent_of_the_mean_size": 2.7, "mean_absolute_difference_in_changes_between_members_as_percent_of_their_mean_size": 1.6}, "RPBE against r²SCAN": {"on_each_member's_sign": {"agree": 2, "disagree": 0}, "on_each_pair's_order": {"agree": 1, "disagree": 0}, "mean_difference": -0.205, "mean_absolute_difference_as_percent_of_the_mean_size": 13.9, "mean_absolute_difference_in_changes_between_members_as_percent_of_their_mean_size": 11.9}}}, {"quantity": "its activation energy in the easiest direction, with its effective formation from the bulk at the exact composition, in eV", "methods_and_checks": ["Plane-wave DFT, on the structures of each member's meta-GGA, which began from a learned potential's search. PBEsol and RPBE are single points. A migration barrier is the highest saddle of the lowest route found on which the defect advances without end, over the lowest form that has the same atoms, which needn't lie on that route. The faces are bare and relaxed, and are ideal cuts unless a note says otherwise. A plane's energy here is the mean of an ideal cut's two sides, so a single face of another plane can be lower. This method missed its lab check. The main method differed from 11 measured barriers of a metal's own adatom, on faces of Al, Cu, Ir, Rh and W, by 22% on average (9 too high), and gave no value for 1 more. Our limit for passing is 20%. Vacancies, formation energies and compounds' faces are unchecked."], "members": [{"member": "(010)", "note": "Its cell has 96 sites. The potential's search left paths untried or unsettled that might be lower. In r²SCAN the Ir adatom on (010) forms for under 0.15 eV, so in equilibrium this face wouldn't stay as it was cut. The crystal distorts easily: one vacancy or antisite can shift half of the bulk cell's atoms by about 0.05 Å or more, so its defects' energies and entropies may depend on the cell more than most crystals' do. ", "r²SCAN": 1.58, "PBEsol": 1.49, "RPBE": 1.41}, {"member": "(011)", "note": "Its cell has 104 sites. The potential's search left paths untried or unsettled that might be lower. The crystal distorts easily: one vacancy or antisite can shift half of the bulk cell's atoms by about 0.05 Å or more, so its defects' energies and entropies may depend on the cell more than most crystals' do. ", "r²SCAN": 3.73, "PBEsol": 3.59, "RPBE": 3.33}], "agreement": {"margin": 0.05, "all methods": {"on_each_member's_sign": {"agree": 2, "disagree": 0}, "on_each_pair's_order": {"agree": 1, "disagree": 0}}, "PBEsol against r²SCAN": {"on_each_member's_sign": {"agree": 2, "disagree": 0}, "on_each_pair's_order": {"agree": 1, "disagree": 0}, "mean_difference": -0.115, "mean_absolute_difference_as_percent_of_the_mean_size": 4.3, "mean_absolute_difference_in_changes_between_members_as_percent_of_their_mean_size": 2.3}, "RPBE against r²SCAN": {"on_each_member's_sign": {"agree": 2, "disagree": 0}, "on_each_pair's_order": {"agree": 1, "disagree": 0}, "mean_difference": -0.285, "mean_absolute_difference_as_percent_of_the_mean_size": 10.7, "mean_absolute_difference_in_changes_between_members_as_percent_of_their_mean_size": 10.7}}}]}